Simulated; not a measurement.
{"formula": "K3Na3HgF8", "space_group": "R-3m", "property": "spin–orbit splittings at the band edges", "method": {"name": "r²SCAN with spin–orbit coupling", "program": "dft", "known_error": "In our tests on 11 semiconductors with no atom heavier than tellurium, r²SCAN's split-off energies were typically 5% under the measured ones (in Carrier and Wei, arXiv:cond-mat/0403409), while its gaps are usually too narrow, and its spin splittings have had only one test against measurement (Sakano et al., arXiv:1205.3005)."}, "notes": ["The bands, and so the gap, were made self-consistent with spin–orbit coupling, with no atom moved.", "The crystal has an inversion, which with time reversal keeps every level twofold, so no band's spins are split.", "The remaining notes are on the crystal's structure and ground state.", "The gap of a halide in r²SCAN is typically 25 to 35% too narrow, by our tests.", "With spin–orbit coupling a gap in r²SCAN is usually too narrow, so it needn't be nearer the real one than the gap without."], "values": {"r²SCAN_gap_without_the_coupling_eV": 3.8, "r²SCAN_gap_with_the_coupling_eV": 3.69, "valence_top_at": "Γ", "conduction_bottom_at": "Γ", "valence_spin_splitting_meV": 0, "valence_spin_splitting_coefficient_α_eV_Å": 0, "conduction_spin_splitting_meV": 0, "conduction_spin_splitting_coefficient_α_eV_Å": 0}, "structure": {"cell": {"a": 6.892, "c": 17.953}, "sites": [["K", "9d", 0.5, 0, 0.5], ["Na", "9e", 0.5, 0, 0], ["Hg", "3a", 0, 0, 0], ["F", "6c", 0, 0, 0.2613], ["F", "18h", 0.1628, 0.8372, 0.0688]], "relaxed_in": "r²SCAN", "starting_structure": "a calculated one from the Alexandria database"}, "ground_state": {"method": "r²SCAN", "program": "dft", "energy_above_hull_meV_per_atom": 44, "magnetic_order": "none"}, "notes_on_the_results": {"notes": ["Without the coupling, neither edge is a threefold level that lies clear of the other bands, so no split-off energy is given."]}, "run_times": {"this_property": ["r²SCAN+SOC single point with band energies (15 atoms, 50 k-points, with a search for the band edges over many further k-points): 14 s on 16 vCPUs (Intel Xeon)."]}}